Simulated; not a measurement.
{"formula": "Ba2YInS5", "space_group": "Cmc2_1", "property": "surface energy and band edges", "of": {"face": "(0 1 0)", "termination": "S, with InS at 0.99 Å beneath it as cut"}, "method": {"name": "r²SCAN+rVV10 on a slab, with HSE06 for the band edges that are marked so", "program": "dft", "known_error": "In our tests on ten faces, ionisation energies were on average 0.4 eV off in HSE06 and 0.8 in r²SCAN, and up to 1.1 and 1.7 too low (MgO), and seven faces' affinities 0.3 and 0.4 eV off on average, and up to 0.9 and 1.2; the surface energy is untested."}, "notes": ["The band edges are the crystal's own, and leave out the face's states in the gap.", "The cut isn't flat, but goes round some atoms.", "The cut breaks 11.3 Ba–S (3.14 to 3.43 Å) bonds per nm², for the two new faces together.", "The slab is bare and stoichiometric. A learned potential (PET-OMat) chose its cut and starting positions, from which r²SCAN+rVV10 relaxed it, with its middle held. A reconstruction may have been missed.", "The remaining notes are on the crystal's structure and ground state.", "The gap in r²SCAN+rVV10 is typically 20 to 30% too narrow, by our tests."], "values": {"surface_energy_J_per_m2": 0.58, "ionisation_energy_eV": 6.34, "electron_affinity_eV": 4.2, "ionisation_energy_hse06_eV": 6.69, "electron_affinity_hse06_eV": 3.97, "gap_at_face_eV": 1.46, "filled_surface_states_above_valence_top_eV": 0.68, "tensile_surface_stress_averaged_over_directions_N_per_m": 0.5, "outer_atoms_move_out_from_slab_middle_A": {"S": -0.05}}, "structure": {"cell": {"a": 4.12, "b": 17.97, "c": 12.887}, "sites": [["Ba", "4a", 0, 0.115, 0], ["Ba", "4a", 0, 0.1343, 0.3705], ["Y", "4a", 0, 0.2121, 0.6645], ["In", "4a", 0, 0.4518, 0.2411], ["S", "4a", 0, 0.0508, 0.6323], ["S", "4a", 0, 0.2893, 0.0269], ["S", "4a", 0, 0.3154, 0.3087], ["S", "4a", 0, 0.3581, 0.6821], ["S", "4a", 0, 0.4944, 0.9116]], "relaxed_in": "r²SCAN+rVV10", "starting_structure": "a calculated one from the Alexandria database", "slab": {"atoms": 54, "thickness_A": 27.0, "surface_cell": {"a": 4.12, "b": 12.89, "gamma": 90.0}}}, "ground_state": {"method": "r²SCAN+rVV10", "program": "dft", "energy_above_hull_meV_per_atom": 5, "magnetic_order": "none"}, "run_times": {"this_property": ["The learned potential PET-OMat, first guess at the structure, which DFT may not use (18 atoms): 14 s on 4 vCPUs (AMD EPYC).", "The learned potential PET-OMat, screening and relaxations of candidate slabs, 4 runs (at most 128 atoms): from 36 s (1 face) to 6.2 min (14 faces) on 16 vCPUs, summing to 9.6 min.", "r²SCAN+rVV10 relaxation in a fixed cell, 4 runs (cell with vacuum): from 38 s (36 atoms, 8 k-points, 6 steps) to 3.4 min (162 atoms, 2 k-points, 7 steps) on 16 vCPUs (Intel Xeon), summing to 7.8 min.", "r²SCAN+rVV10 single point, 11 runs: from 34 s (108 atoms, 1 k-point, cell with vacuum) to 3.8 min (54 atoms, 56 k-points, cell with vacuum) on 16 vCPUs (Intel Xeon), summing to 20 min.", "r²SCAN+rVV10 single point, 5 runs: from 27 s (18 atoms, 30 k-points) to 47 s (36 atoms, 3 k-points, cell with vacuum) on 4 vCPUs (Intel Xeon), summing to 3.2 min.", "r²SCAN+rVV10 single point with band energies, 2 runs (cell with vacuum): 2.4 min (54 atoms, 10 k-points, bands at 21 k-points) and 8.8 min (162 atoms, 4 k-points, bands at 12 k-points) on 16 vCPUs (Intel Xeon).", "r²SCAN+rVV10 single point with band energies, 2 runs (18 atoms, 20 k-points, bands at 1 k-point): 18 to 20 s each on 4 vCPUs (Intel Xeon).", "HSE06 single point, 3 runs: from 35 s (18 atoms, 20 k-points) to 4.1 min (108 atoms, 1 k-point, cell with vacuum) on 16 vCPUs (Intel Xeon), summing to 6.2 min.", "Together these used 15 vCPU-hours.", "These runs were for 4 cuts of its faces together."]}}